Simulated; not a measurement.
{"formula": "SrPd2GaSb", "space_group": "P4/nmm", "property": "electric field gradients and quadrupole couplings", "method": {"name": "r²SCAN", "program": "our DFT code", "known_error": "In our tests on 74 crystals, 83 quadrupole couplings of various elements lay typically 10% from the measured ones, and within 25% four times in five, though small ones can be far off."}, "notes": ["The gradients are for atoms at rest. Vzz is the tensor's principal value of largest size. A coupling is the size of eQVzz/h, for the isotope's tabulated quadrupole moment Q (Stone, IAEA, INDC(NDS)-0833, 2021). A site's number counts its element's sites in the structure's order.", "Spin–orbit coupling is left out, which can move the gradients at and beside Sb. In our tests it moved some heavy elements' by next to nothing, and Bi's in Bi₂Se₃ by over half."], "caution": "Some of these results are doubtful; see the notes after them.", "structure": {"origin_choice": 2, "cell": {"a": 4.572, "c": 10.345}, "sites": [["Sr", "2c", 0.25, 0.25, 0.2484], ["Pd", "2a", 0.75, 0.25, 0], ["Pd", "2c", 0.25, 0.25, 0.6039], ["Ga", "2b", 0.75, 0.25, 0.5], ["Sb", "2c", 0.25, 0.25, 0.8608]], "relaxed_in": "r²SCAN", "starting_structure": "a calculated one from the Open Quantum Materials Database"}, "values": {"sites": {"Sr": {"Vzz_1e21_V_per_m2": -0.74, "asymmetry": 0.0, "isotope": "87Sr", "quadrupole_coupling_size_MHz": 5.48, "highest_NQR_line_MHz": 0.913}, "Pd1": {"Vzz_1e21_V_per_m2": 1.52, "asymmetry": 0.0, "isotope": "105Pd", "quadrupole_coupling_size_MHz": 24.3, "highest_NQR_line_MHz": 7.29}, "Pd2": {"Vzz_1e21_V_per_m2": -2.13, "asymmetry": 0.0, "isotope": "105Pd", "quadrupole_coupling_size_MHz": 34.0, "highest_NQR_line_MHz": 10.2}, "Ga": {"Vzz_1e21_V_per_m2": 4.72, "asymmetry": 0.0, "isotope": "69Ga", "quadrupole_coupling_size_MHz": 19.5, "highest_NQR_line_MHz": 9.77}, "Sb": {"Vzz_1e21_V_per_m2": 7.42, "asymmetry": 0.0, "Vzz_axis": "along c (towards a neighbouring Pd)", "isotope": "121Sb", "quadrupole_coupling_size_MHz": 97.4, "highest_NQR_line_MHz": 29.2}}}, "ground_state": {"method": "r²SCAN", "program": "our DFT code", "energy_above_hull_meV_per_atom": 59, "magnetic_order": "none"}, "notes_on_the_results": {"notes": ["By Löwdin's projections, Sb's p orbital along the axis of Vzz holds 1.11 electrons, and the two across it 1.21 each on average. These counts move charge from anions to cations, so they compare only between sites with like neighbours, and to about 0.03 electron. In our tests an imbalance of under 0.2 electron followed the gradient poorly.", "The gradient at Pd1 and Pd2 is what is left of large parts that cancel. In our repeats of gradients over 0.3 × 10²¹ V/m² that passed our other checks, our DFT code's and VASP's sizes differed by over a quarter at 3 of 36 sites of Pd and 12 of 55 of Pt.", "At Sr, Pd1, Pd2 and Ga, a coarser mesh of k-points may change the gradient by up to a quarter, or by 0.04 × 10²¹ V/m² where it is small."]}, "run_times": {"this_property": ["Our DFT code, r²SCAN single point with electric field gradients (10 atoms, 1,800 k-points): 17 s on 16 vCPUs (AMD EPYC).", "Our DFT code, r²SCAN single point with electric field gradients (10 atoms, 864 k-points): 30 s on 4 vCPUs (AMD EPYC).", "Our DFT code, r²SCAN single point (10 atoms, 432 k-points): 18 s on 4 vCPUs (AMD EPYC).", "Together these used 7.7 vCPU-minutes."]}}